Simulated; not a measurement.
{"formula": "SbSBr", "space_group": "Pnma", "property": "relaxed structure and ground state", "method": {"name": "SCAN", "program": "VASP 6.6.1", "in_general": "The crystal is relaxed with density functional theory in VASP, a plane-wave PAW code, using SCAN, a meta-GGA functional, with spin. DFT starts from a learned potential's guess (PET-MAD or PET-OMat) where that lies near the starting structure, and from the starting structure too where the guess goes far. A few collinear magnetic orders are tried wherever a moment survives, and the relaxation keeps the starting symmetry unless such an order lowers it. All this is at 0 K, for perfectly ordered crystals, without zero-point energy, spin–orbit coupling, a Hubbard U or long-range dispersion forces. VASP gives the energies, forces and stresses, and our own optimiser moves the atoms and the cell, with the stress corrected for the finite cutoff."}, "values": {"volume_Å3_per_atom": 27.85, "density_g_per_cm3": 4.65, "formation_energy_eV_per_atom": -0.451, "band_gap_eV": 1.91, "least_direct_gap_eV": 2.02, "magnetic_order": "none"}, "structure": {"cell": {"a": 8.431, "b": 3.961, "c": 10.008}, "sites": [["Sb", "4c", 0.113, 0.25, 0.1328], ["S", "4c", 0.3379, 0.25, 0.4577], ["Br", "4c", 0.0191, 0.25, 0.6819]], "relaxed_in": "SCAN", "starting_structure": "a measured one from the Crystallography Open Database", "before_relaxation": {"space_group": "Pnma", "cell": {"a": 8.178, "b": 3.934, "c": 9.7}, "sites": [["Sb", "4c", 0.1231, 0.25, 0.1321], ["S", "4c", 0.337, 0.25, 0.4518], ["Br", "4c", 0.0132, 0.25, 0.6768]]}}, "measured": ["Measured at an unlisted temperature: a = 8.178 Å, b = 3.934 Å and c = 9.700 Å (Inushima, Journal of Physics and Chemistry of Solids 60, 587, 1999; COD 1521208). The relaxed volume is 7.1% larger. In the measured cell, the relaxed fractional coordinates put every atom within 0.09 Å of its measured place."], "notes_on_the_results": {"notes": ["Relaxed SbSBr: space group Pnma, 12 atoms in the primitive cell, 27.85 Å³ per atom, 4.65 g/cm³", "Neighbours: Sb has 3 S (1 at 2.49 and 2 at 2.68 Å) and 2 Br at 2.93 Å. S has 3 Sb (1 at 2.49 and 2 at 2.68 Å). Br has 2 Sb at 2.93 Å (85° apart). The shortest Sb–Sb distance is 3.82 Å.", "The strongest bonds, judged by their lengths, form chains, and the shortest contact between those is S–Br at 3.50 Å.", "Formation energy: −0.451 eV per atom, from rhombohedral Sb (space group R-3m), orthorhombic S₈ (space group Fddd) and solid Br₂ (space group Cmce).", "Magnetism: no moments survive from a start with parallel spins.", "Band gap (SCAN): 1.91 eV, indirect, from a point near k = (0, 0.21, 0) to a point near k = (0.25, 0, 0.33). The least direct gap is 2.02 eV, at a point near k = (0.25, 0, 0.33). Here k is in the reciprocal axes of the conventional cell."]}, "run_times": {"this_calculation": ["VASP, SCAN single point (12 atoms, 16 k-points, spin-polarised, light settings): 5.2 min on 4 vCPUs (AMD EPYC).", "The learned potential PET-OMat, finite-difference Hessian to precondition DFT's relaxation, 2 runs (12 atoms): 9 s each on 4 vCPUs (AMD EPYC).", "VASP, SCAN relaxation (12 atoms, 16 k-points, 8 steps): 19 min on 4 vCPUs (Intel Xeon).", "VASP, SCAN relaxation (12 atoms, 72 k-points, 5 steps): 9.8 min on 16 vCPUs (Intel Xeon).", "VASP, SCAN single point with band energies (12 atoms, 36 k-points, bands at 104 k-points): 5.2 min on 16 vCPUs (AMD EPYC).", "Together these used 5.7 vCPU-hours."]}}